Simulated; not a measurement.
{"molecule": "Fe(CO)4(CNMe)", "what": "The cross section and rate for the ionisation of tetracarbonyl(methyl isocyanide)iron by electrons, with its polarisability, in the gas", "formula": "C6H3FeNO4", "ligands": {"CO": "carbonyl", "CNMe": "methyl isocyanide"}, "about": "Each species is calculated as one molecule in vacuum, in its lowest form found. Molecules are chosen to fill series, and some have never been made.", "series": ["The ions of M(CO)4(CNMe), in the gas", "The ions of Fe(CO)4L (L neutral), in the gas"], "method": {"structure": "The lowest form found of the neutral, a singlet, from starts that the learned potential OrbMol-v2 proposed. It was relaxed in ωB97X-D3(BJ), in PySCF.", "cross_section": "The binary-encounter-Bethe (BEB) model of Kim and Rudd (Phys. Rev. A 50, 3954), a formula with no fitted constant, on the binding and kinetic energies of Hartree–Fock orbitals from PySCF 2.15.1. Those are in def2-TZVP. The level with the largest share (98%) of the orbital that ωB97X-D3(BJ)'s ion lacks is moved to ωB97M-V's vertical ionisation energy, as is any that lies above that, and the others keep Hartree–Fock's energies, which are often too deep. The rates depend strongly on those levels, so they're rougher than the peak. It's the total over all the ions that a collision gives, but leaves out excitation followed by autoionisation. Orbitals of like energies are listed together. Atoms beyond Ne have that basis uncontracted, and SBKJC core potentials, after Huo and Kim (Chem. Phys. Lett. 319, 576). Ionisation from those cores is left out.", "on_G₀W₀'s_levels": "The same sum, on ωB97X-D3(BJ)'s orbitals in that basis, with their binding energies from PySCF's G₀W₀ (density-fitted, by analytic continuation), and with no level moved. Each estimates a band of the photoelectron spectrum, without spin–orbit coupling, though beyond about 20 eV a real band often breaks up into satellites. Levels that DFT puts deeper than 40 eV only keep DFT's energies, and are marked so. A level's make-up is Löwdin's, in the free atoms' orbitals.", "dipole_and_polarisability": "ωB97M-V without its VV10 term, in PySCF, with all electrons in x2c-TZVPPall and diffuse functions. The polarisability is the electronic part alone, from the dipole in small static fields."}, "checks_against_measurements": ["On 1 measured peak cross section of a transition metal's compound, BEB on Hartree–Fock's levels is off by 0.30 Å² (2.0%), but that is too few to judge. BEB on G₀W₀'s levels is off by 9.7%.", "The rates, and the cross sections away from the peak, aren't checked.", "On 23 measured first photoelectron bands of transition metals' compounds (mostly closed shells), G₀W₀ is off by a mean of 0.25 eV (2.6%) and at most 0.7 eV, which passes the limit of 5% that was set beforehand. Their deeper levels aren't checked.", "On 16 measured polarisabilities (of hydrides, halides, three metallocenes and OsO4), ωB97M-V is off by a mean of 0.31 Å³ (3.6%), which passes the limit of 6% that was set beforehand, as do its trends. It had no case like this one, so this counts as unchecked."], "doubts": ["Some of these results are doubtful; see the notes after them."], "vertical_ionisation_energy_eV": {"ωB97M-V": 7.37, "PBE0-D3(BJ)": 7.59, "r²SCAN-D4": 7.85, "B2GP-PLYP-D3(BJ)": 9.0}, "Hartree–Fock_orbitals_[binding_eV,kinetic_eV,electrons]": [[8.6, 105.2, 4, "moved to the ionisation energy"], [12.2, 144.4, 4], [14.2, 52.6, 4], [15.3, 56.2, 2], [15.9, 59.3, 2], [16.6, 57.3, 6], [17.0, 55.1, 8], [17.5, 47.1, 2], [17.7, 54.2, 4], [18.2, 30.3, 4], [19.2, 53.8, 2], [20.9, 47.4, 2], [21.4, 69.3, 6], [22.6, 53.7, 2], [28.8, 43.8, 2], [35.8, 58.7, 2], [40.5, 77.3, 8], [73.7, 104.0, 6], [114.2, 56.5, 2], [308.9, 436.1, 12], [425.5, 601.7, 2], [561.5, 794.4, 8]], "BEB_cross_section_Å²": {"8 eV": 0.132, "10 eV": 0.584, "12 eV": 0.997, "15 eV": 1.73, "20 eV": 4.26, "30 eV": 10.2, "50 eV": 16.2, "70 eV": 18.4, "100 eV": 19.1, "200 eV": 16.8, "500 eV": 10.7, "1000 eV": 6.73}, "its_peak": {"eV": 98, "Å²": 19.1}, "BEB_rate_coefficient_for_Maxwellian_electrons_m³_per_s": {"kT = 2 eV": {"value": 6.2e-16, "with_the_methods'_highest_and_lowest_ionisation_energies": [2.4e-16, 6.2e-16]}, "kT = 3 eV": {"value": 3.4e-15, "with_the_methods'_highest_and_lowest_ionisation_energies": [1.9e-15, 3.4e-15]}, "kT = 5 eV": {"value": 1.9e-14, "with_the_methods'_highest_and_lowest_ionisation_energies": [1.4e-14, 1.9e-14]}, "kT = 10 eV": {"value": 1e-13, "with_the_methods'_highest_and_lowest_ionisation_energies": [9.1e-14, 1e-13]}}, "on_G₀W₀'s_levels": {"G₀W₀_levels_[binding_eV,kinetic_eV,electrons,make-up]": [[7.5, 113.6, 4, "52% Fe 3d"], [8.8, 142.5, 4, "74% Fe 3d"], [13.2, 46.7, 4, "38% C 2p, 34% N 2p"], [13.6, 55.9, 2, "34% O 2p, 31% C 2s"], [14.1, 77.5, 2, "33% Fe 3d, 27% C 2s"], [14.4, 63.4, 4, "36% O 2p, 25% C 2p"], [15.2, 55.3, 10, "61% O 2p, 31% C 2p"], [15.8, 51.8, 6, "53% O 2p, 37% C 2p"], [16.6, 59.1, 2, "48% O 2p, 21% C 2p"], [17.0, 31.0, 4, "49% C 2p, 24% N 2p"], [18.3, 70.2, 6, "51% O 2p, 20% C 2s"], [19.0, 47.3, 2, "30% C 2p"], [19.3, 48.9, 2, "31% C 2s, 24% C 2p"], [25.5, 45.6, 2, "40% C 2s, 37% N 2p"], [30.5, 59.3, 2, "49% N 2s, 25% C 2s"], [34.2, 78.5, 8, "57% O 2s"], [63.4, 103.5, 6, "98% Fe 3p", "DFT's"], [98.7, 56.2, 2, "94% Fe 3s", "DFT's"], [282.5, 435.4, 12, "99% C 1s", "DFT's"], [394.0, 601.1, 2, "99% N 1s", "DFT's"], [524.8, 793.7, 8, "100% O 1s", "DFT's"]], "BEB_cross_section_Å²": {"8 eV": 0.0941, "10 eV": 0.645, "12 eV": 1.26, "15 eV": 2.4, "20 eV": 6.41, "30 eV": 13.4, "50 eV": 20.0, "70 eV": 22.3, "100 eV": 22.8, "200 eV": 19.7, "500 eV": 12.4, "1000 eV": 7.76}, "its_peak": {"eV": 92, "Å²": 22.8}, "BEB_rate_coefficient_for_Maxwellian_electrons_m³_per_s": {"kT = 2 eV": 7.4e-16, "kT = 3 eV": 4.5e-15, "kT = 5 eV": 2.6e-14, "kT = 10 eV": 1.4e-13}, "agreement": "Its first level, at 7.50 eV, is 2% above ωB97M-V's vertical ionisation energy. Its peak is 19% above that on Hartree–Fock's levels, and its rate at kT = 3 eV is 32% above theirs."}, "in_ωB97M-V": {"dipole_moment_D": 5.67, "mean_polarisability_Å³": 18.5}, "atoms_in_ωB97X-D3(BJ)_Å": "Fe 0.000 0.000 0.000; C -0.638 1.182 -1.199; O -1.045 1.923 -1.972; C -1.140 -0.903 1.061; O -1.867 -1.488 1.725; C 0.176 1.301 1.237; O 0.289 2.124 2.019; C 1.764 -0.349 0.072; O 2.886 -0.583 0.106; C -0.177 -1.352 -1.284; N -0.286 -2.189 -2.079; C -0.414 -3.217 -3.051; H -0.972 -2.836 -3.919; H -0.954 -4.070 -2.617; H 0.584 -3.545 -3.375", "notes_on_the_results": {"doubts": ["The double hybrid lies 1.14 eV outside the other functionals' range for the vertical ionisation energy. Either side may be wrong, as where one determinant describes a species badly."]}, "run_times": ["ωB97X-D3(BJ) relaxations of a neutral species, with its vibrations, and its single points in four functionals and with spin–orbit coupling, and its ions at that structure, its Hartree–Fock orbitals and its dipole in small fields, in PySCF (15 atoms): 774 s on 16 vCPUs (AMD EPYC).", "ωB97X-D3(BJ) single points of a neutral and its cation, with the neutral's Hartree–Fock orbitals and G0W0 levels, in PySCF (15 atoms): 195 s on 16 vCPUs (Intel Xeon)."]}